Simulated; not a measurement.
{"formula": "C7H12INO", "space_group": "P-1", "property": "orbital make-up of the electronic states", "method": {"name": "r²SCAN+rVV10, with Löwdin's projections of the states", "program": "our DFT code", "known_error": "In our tests on 61 crystals, our DFT code and VASP agreed within 0.05 eV on a centre and 1 point on a share nine times in ten, but another choice of orbitals often changes a share by 10 to 60% of itself, and typically moves a centre by 0.1 eV, or by 0.3 for an early metal's d and 0.7 for a metal's p."}, "notes": ["Our DFT code projects the states on free atoms' orbitals, made orthogonal by Löwdin's method, and our own script averages over energy, so counts and shares are approximate.", "A shell's centre is the mean energy of the middle 80% of its filled states, over all its element's atoms, and its marks are the means around their 10% and 90% points. Its count includes its share of the bonds, so a formally empty shell has one too.", "What a shell has below the lowest energy that is counted, as in the 2s bands of N, O and F, is left out, so its count can be short.", "Energies are from the valence-band top, and states are counted down to −12 eV. A shell may have gaps between its marks, so its centre is a mean and needn't be a level. Weight in a distant band can pull a mark far out, and the centre too.", "The shares of the highest filled and the lowest empty state are means over any states that are degenerate with them. Those within 0.3 eV can differ, since a flatter band nearby can outweigh that state.", "The rest of the states lies in shells that aren't named, such as most elements' outer s, or in no orbital, as between the atoms.", "These states are calculated without spin–orbit coupling, which would split I 5p.", "The remaining notes are on the crystal's structure and ground state.", "In a crystal of molecules, the gap in r²SCAN+rVV10 was typically 35 to 45% narrower than by G₀W₀ in our tests."], "values": {"filled_shells": {"C 2p": {"electrons_per_atom": 2.8, "centre_eV": -4.64, "lower_mark_eV": -8.3, "upper_mark_eV": -2.1}, "H 1s": {"electrons_per_atom": 0.7, "centre_eV": -4.82, "lower_mark_eV": -9.3, "upper_mark_eV": -2.2}, "O 2p": {"electrons_per_atom": 4.7, "centre_eV": -2.54, "lower_mark_eV": -6.3, "upper_mark_eV": -0.2}, "N 2p": {"electrons_per_atom": 3.7, "centre_eV": -4.61, "lower_mark_eV": -9.4, "upper_mark_eV": -0.2}, "I 5p": {"electrons_per_atom": 5.1, "centre_eV": -0.85, "lower_mark_eV": -3.3, "upper_mark_eV": -0.2}}, "shares_within_0.3_eV_of_the_valence_band_top_percent": {"O 2p": 34, "I 5p": 29, "N 2p": 21, "C 2p": 12, "H 1s": 4, "the rest": 2}, "shares_within_0.3_eV_of_the_conduction_band_bottom_percent": {"C 2p": 39, "I 5p": 32, "H 1s": 6, "the rest": 22}, "shares_of_the_highest_filled_state_percent": {"O 2p": 46, "I 5p": 22, "C 2p": 14, "N 2p": 11, "H 1s": 5, "the rest": 2}, "shares_of_the_lowest_empty_state_percent": {"C 2p": 38, "I 5p": 31, "H 1s": 8, "the rest": 23}}, "structure": {"cell": {"a": 4.686, "b": 7.587, "c": 11.885, "alpha": 76.89, "beta": 84.83, "gamma": 80.14}, "sites": [["C", "2i", 0.0109, 0.1804, 0.0982], ["C", "2i", 0.0525, 0.4736, 0.2165], ["C", "2i", 0.103, 0.1491, 0.3552], ["C", "2i", 0.1469, 0.35, 0.3311], ["C", "2i", 0.1526, 0.0019, 0.1763], ["C", "2i", 0.2242, 0.3114, 0.0556], ["C", "2i", 0.2938, 0.0355, 0.2782], ["H", "2i", 0.0662, 0.8525, 0.9773], ["H", "2i", 0.0614, 0.6148, 0.2204], ["H", "2i", -0.0166, 0.917, 0.2085], ["H", "2i", 0.0262, 0.4102, 0.4002], ["H", "2i", 0.1253, 0.8619, 0.6506], ["H", "2i", 0.1773, 0.7556, 0.8565], ["H", "2i", 0.1737, 0.5302, 0.7968], ["H", "2i", 0.1514, 0.0933, 0.4456], ["H", "2i", 0.3145, 0.9269, 0.1251], ["H", "2i", 0.3759, 0.3553, 0.3401], ["H", "2i", 0.3803, 0.5295, 0.0837], ["H", "2i", 0.4945, 0.091, 0.2499], ["O", "2i", 0.3897, 0.2961, 0.9693], ["N", "2i", 0.2365, 0.4393, 0.1158], ["I", "2i", 0.4691, 0.764, 0.3825]], "relaxed_in": "r²SCAN+rVV10", "starting_structure": "a measured one from the Crystallography Open Database"}, "ground_state": {"method": "r²SCAN+rVV10", "program": "our DFT code", "energy_above_hull_meV_per_atom": 152, "magnetic_order": "none"}, "notes_on_the_results": {"notes": ["The remaining notes are on the crystal's structure and ground state.", "Its volume ends 8% smaller than in the measured structure from which it began. The calculation leaves out thermal and zero-point expansion."]}, "run_times": {"this_property": ["Our DFT code, r²SCAN+rVV10 single point with density of states (44 atoms, 72 k-points, 480-point k-mesh for the density of states): 61 s on 16 vCPUs (AMD EPYC)."]}}